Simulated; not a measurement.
{"formula": "LuTa7O19", "space_group": "P-6c2", "property": "band gap under pressure", "method": {"name": "r²SCAN, from cells of slightly less and more volume with the shape and atoms relaxed, at 0 K", "program": "dft", "known_error": "In our tests of r²SCAN on nine mostly stiff crystals without moments, the gap's dE/d ln V was on average 1.0 eV from the measured one and its dE/dP 7 meV per GPa, though a soft crystal's error per GPa can be many times that."}, "notes": ["The slopes leave out spin–orbit coupling, which can change them.", "The remaining notes are on the crystal's structure and ground state.", "In a wide-gap oxide of Ti, V, Nb, Ta, Mo or W, the gap in r²SCAN is typically 0 to 15% below the measured edge of absorption, by our tests.", "With spin–orbit coupling a gap in r²SCAN is usually too narrow, so it needn't be nearer the real one than the gap without."], "caution": "Some of these results are doubtful; see the notes after them.", "structure": {"cell": {"a": 6.202, "c": 19.881}, "sites": [["Lu", "2a", 0, 0, 0], ["Ta", "2c", "1/3", "2/3", 0], ["Ta", "12l", 0.0268, 0.333, 0.1556], ["O", "4g", 0, 0, 0.1314], ["O", "4h", "1/3", "2/3", 0.1654], ["O", "6k", 0.0457, 0.2909, 0.25], ["O", "12l", 0.0963, 0.3742, 0.0554], ["O", "12l", 0.4206, 0.0869, 0.6531]], "relaxed_in": "r²SCAN", "starting_structure": "a calculated one from the Materials Project"}, "values": {"gap_slope_with_pressure_meV_per_GPa": null, "gap_slope_with_log_volume_eV": null, "least_direct_gap_slope_with_log_volume_eV": null, "hydrostatic_bulk_modulus_GPa": 202}, "ground_state": {"method": "r²SCAN", "program": "dft", "energy_above_hull_meV_per_atom": 5, "band_gap_eV": 3.81, "band_gap_with_spin_orbit_eV": 3.64, "magnetic_order": "none"}, "notes_on_the_results": {"notes": ["With 2% less and more volume (steps of 0.02 in ln V), and the shape and atoms relaxed, the pressure changes by +4.15 and −3.93 GPa, which is a bulk modulus of 202 GPa. Each 1% of volume changes a by 0.31% and c by 0.38%.", "The r²SCAN gap changes by +39 meV when squeezed and by −84 meV when stretched. Those make no single slope. The squeezed side alone gives a dE/d ln V of −1.94 eV and the stretched side −4.19, and neither counts as a result.", "The least direct gap changes by +14 meV when squeezed and by −73 meV when stretched. Those make no single slope. The squeezed side alone gives a dE/d ln V of −0.71 eV and the stretched side −3.64, and neither counts as a result.", "The remaining notes are on the crystal's structure and ground state.", "The ground state's band edges weren't searched for again with spin–orbit coupling, so its gap with that may be too wide."]}, "run_times": {"this_property": ["r²SCAN relaxation in a fixed cell, 7 runs (54 atoms, 72 k-points): from 36 s (3 steps) to 66 s (6 steps) on 16 vCPUs (AMD EPYC), summing to 5.7 min.", "r²SCAN single point with band energies, 3 runs (54 atoms, 32 k-points): from 28 s (bands at 23 k-points) to 36 s (bands at 22 k-points) on 16 vCPUs (AMD EPYC), summing to 1.7 min.", "Together these used 2.0 vCPU-hours."]}}